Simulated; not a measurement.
{"series": "Permittivity and gap: perovskite ATiO₃ with 3 Y for A and 3 Al for Ti in 8 formula units, with its cations in a quasi-random order, stress-free", "what_changes": "A", "about": "These values are gathered from the members' own records, and the series may have further members that aren't given here. A pair of members is compared in the methods that have both. The methods disagree on it if two put it in opposite orders, each by more than any stated margin, and it's otherwise too close to tell if one is within that margin. Signs are counted likewise. A percentage is null where the mean size is within the margin. Agreement between methods doesn't show that they're right.", "quantities": [{"quantity": "1000 over the mean static permittivity", "methods_and_checks": [{"for": ["Ba"], "about": "DFT in VASP at 0 K, in small ordered cells, from structures that the learned potential PET-MAD proposed. Each functional has its own relaxations. A ferroelectric cell's permittivity is that of one frozen domain. So a dopant or strain that makes it more polar can lower it here, and yet raise it at room temperature, by bringing the Curie point nearer. No such permittivity has a check against measurements. Of the checks against measurements that bear on such cells, r²SCAN+rVV10 passed 2 and missed 3, as the members' records say. It missed the check of changes with doping and alloying. A doped cell is one arrangement in one shape of cell, either of which can decide the sign of a change."}, {"for": ["Ca"], "about": "DFT in VASP at 0 K, in small ordered cells, from structures that the learned potential PET-MAD proposed. Each functional has its own relaxations. A ferroelectric cell's permittivity is that of one frozen domain. So a dopant or strain that makes it more polar can lower it here, and yet raise it at room temperature, by bringing the Curie point nearer. No such permittivity has a check against measurements. Of the checks against measurements that bear on such cells, r²SCAN+rVV10 passed 2 and missed 3, as the members' records say. It missed the check of changes with doping and alloying. A doped cell is one arrangement in one shape of cell, either of which can decide the sign of a change. Undoped CaTiO₃'s permittivity in r²SCAN+rVV10 is about 290 to 590 along its axes, against a measured 170 at room temperature (quoted by Železný and others)."}, {"for": ["Sr"], "about": "DFT in VASP at 0 K, in small ordered cells, from structures that the learned potential PET-MAD proposed. Each functional has its own relaxations. A ferroelectric cell's permittivity is that of one frozen domain. So a dopant or strain that makes it more polar can lower it here, and yet raise it at room temperature, by bringing the Curie point nearer. No such permittivity has a check against measurements. Of the checks against measurements that bear on such cells, r²SCAN+rVV10 passed 2 and missed 3, as the members' records say. It missed the check of changes with doping and alloying. A doped cell is one arrangement in one shape of cell, either of which can decide the sign of a change. Undoped SrTiO₃ is slightly ferroelectric here in r²SCAN+rVV10 and PBEsol, but not in the LDA, so a change that undoes this can raise its permittivity. The real crystal isn't polar even when cold, because of its ions' quantum motion, which is left out here."}], "members": [{"member": "Ba", "note": "As the cell repeats, its added Y and Al atoms form endless sheets of sites under 4 Å apart. Its own record lists a doubt."}, {"member": "Ca", "note": "As the cell repeats, its added Y and Al atoms form endless sheets of sites under 4 Å apart. By formal charges, its ions' shifts give a polarisation in µC/cm² of 3.2 in r²SCAN+rVV10, 3.3 in PBEsol and 2.9 in the LDA. Its own record lists a doubt.", "r²SCAN+rVV10": 18.9, "PBEsol": 16.9, "LDA": 21.9}, {"member": "Sr", "note": "As the cell repeats, its added Y and Al atoms form endless sheets of sites under 4 Å apart. By formal charges, its ions' shifts give a polarisation in µC/cm² of 9.2 in r²SCAN+rVV10, 9.5 in PBEsol and 8.1 in the LDA. Its own record lists a doubt.", "r²SCAN+rVV10": 14.1, "PBEsol": 11.7, "LDA": 15.7}]}, {"quantity": "the permittivity between fields of ±1 MV/cm along the most polarisable axis", "methods_and_checks": ["DFT in VASP at 0 K, in small ordered cells, from structures that the learned potential PET-MAD proposed. Each functional has its own relaxations. Of the checks against measurements that bear on such cells, r²SCAN+rVV10 passed none and missed 1, as the members' records say. A doped cell is one arrangement in one shape of cell, either of which can decide the sign of a change."], "members": [{"member": "Ba", "note": "As the cell repeats, its added Y and Al atoms form endless sheets of sites under 4 Å apart. Its own record lists a doubt."}, {"member": "Ca", "note": "As the cell repeats, its added Y and Al atoms form endless sheets of sites under 4 Å apart. Its own record lists a doubt.", "r²SCAN+rVV10": 62.5, "PBEsol": 71.1, "LDA": 53.7}, {"member": "Sr", "note": "As the cell repeats, its added Y and Al atoms form endless sheets of sites under 4 Å apart. Its own record lists a doubt.", "r²SCAN+rVV10": 80.7, "PBEsol": 85.5, "LDA": 66.3}]}, {"quantity": "the gap, in eV", "methods_and_checks": ["DFT in VASP at 0 K, in small ordered cells, from structures that the learned potential PET-MAD proposed. Each functional has its own relaxations, but for the hybrids and any G₀W₀, which are on the r²SCAN+rVV10 structures. Of the checks against measurements that bear on such cells, HSE06 passed 1 and missed none, as the members' records say. A doped cell is one arrangement in one shape of cell, either of which can decide the sign of a change."], "members": [{"member": "Ba", "note": "As the cell repeats, its added Y and Al atoms form endless sheets of sites under 4 Å apart. Its own record lists a doubt.", "r²SCAN+rVV10": 2.54, "PBEsol": 2.25, "LDA": 2.14, "HSE06": 3.68, "dielectric-dependent hybrid": 3.79}, {"member": "Ca", "note": "As the cell repeats, its added Y and Al atoms form endless sheets of sites under 4 Å apart. Its own record lists a doubt.", "r²SCAN+rVV10": 2.78, "PBEsol": 2.42, "LDA": 2.41, "HSE06": 3.97, "dielectric-dependent hybrid": 4.14}, {"member": "Sr", "note": "As the cell repeats, its added Y and Al atoms form endless sheets of sites under 4 Å apart. Its own record lists a doubt.", "r²SCAN+rVV10": 2.64, "PBEsol": 2.31, "LDA": 2.28, "HSE06": 3.8, "dielectric-dependent hybrid": 3.96}], "agreement": {"margin": 0.02, "all methods": {"on_each_member's_sign": {"agree": 3, "disagree": 0}, "on_each_pair's_order": {"agree": 3, "disagree": 0}}, "PBEsol against r²SCAN+rVV10": {"on_each_member's_sign": {"agree": 3, "disagree": 0}, "on_each_pair's_order": {"agree": 3, "disagree": 0}, "mean_difference": -0.327, "mean_absolute_difference_as_percent_of_the_mean_size": 12.3, "mean_absolute_difference_in_changes_between_members_as_percent_of_their_mean_size": 29.2}, "LDA against r²SCAN+rVV10": {"on_each_member's_sign": {"agree": 3, "disagree": 0}, "on_each_pair's_order": {"agree": 3, "disagree": 0}, "mean_difference": -0.377, "mean_absolute_difference_in_changes_between_members_as_percent_of_their_mean_size": 16.7}, "HSE06 against r²SCAN+rVV10": {"on_each_member's_sign": {"agree": 3, "disagree": 0}, "on_each_pair's_order": {"agree": 3, "disagree": 0}, "mean_difference": 1.16, "mean_absolute_difference_as_percent_of_the_mean_size": 43.8, "mean_absolute_difference_in_changes_between_members_as_percent_of_their_mean_size": 20.8}, "dielectric-dependent hybrid against r²SCAN+rVV10": {"on_each_member's_sign": {"agree": 3, "disagree": 0}, "on_each_pair's_order": {"agree": 3, "disagree": 0}, "mean_difference": 1.31, "mean_absolute_difference_as_percent_of_the_mean_size": 49.4, "mean_absolute_difference_in_changes_between_members_as_percent_of_their_mean_size": 45.8}}}]}